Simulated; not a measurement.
{"formula": "Mn2As2O7", "space_group": "C2/m", "property": "lattice thermal conductivity", "of": {"temperature_K": 300}, "method": {"name": "harmonic phonons by finite displacements in r²SCAN+U", "program": "Our DFT code for the forces and phonopy 4.13 for the interpolation, with our own scripts for the force constants and sums", "known_error": "In our tests of r²SCAN, 11 of 136 crystals with a measured structure had an imaginary mode, and in 7 crystals whose lowest mode was at 20i to 73i cm⁻¹, VASP's lay within 9 cm⁻¹ of it."}, "notes": ["Wavevectors q are in the reciprocal axes of the conventional cell.", "The remaining notes are on the crystal's structure and ground state.", "In our tests on oxides of divalent Mn or Ni, the gap in r²SCAN with a U was mostly too narrow, by up to 1.8 eV.", "r²SCAN+U can choose the wrong magnetic order, or give one to a crystal that really has none."], "caution": "Some of these results are doubtful; see the notes after them.", "structure": {"cell": {"a": 6.78, "b": 8.774, "c": 4.822, "beta": 102.72}, "sites": [["Mn", "4g", 0, 0.3069, 0], ["As", "4i", 0.2308, 0, 0.4055], ["O", "2c", 0, 0, 0.5], ["O", "4i", 0.3949, 0, 0.7213], ["O", "8j", 0.2346, 0.1592, 0.2149]], "relaxed_in": "r²SCAN+U (U = 1.7 eV on Mn)", "starting_structure": "a measured one from the Crystallography Open Database"}, "values": {"conductivity_W_per_m_K": null}, "ground_state": {"method": "r²SCAN+U", "program": "our DFT code", "energy_above_hull_meV_per_atom": 0, "magnetic_order": "antiferromagnetic"}, "notes_on_the_results": {"notes": ["No conductivity was calculated, since the Boltzmann equation needs every phonon to be real.", "There are imaginary modes at 6 of the 6 wavevectors that were calculated. The lowest calculated mode is 66i cm⁻¹ at q = (1/2, 1/2, 1/2). It has 88% of its kinetic energy on O. O moves furthest. So the crystal would distort at 0 K, unless zero-point motion prevents it. Heat can make such a structure stable, which harmonic phonons can't show.", "The remaining notes are on the crystal's structure and ground state.", "In rougher runs, whose k-points may differ, another magnetic order has nearly the lowest one's energy, and a gap in r²SCAN+U that is about 0.3 eV narrower."]}, "run_times": {"this_property": ["Our DFT code, r²SCAN+U single point, 90 runs (spin-polarised): from 22 s (22 atoms, 96 k-points) to 2.0 min (44 atoms, 48 k-points) on 16 vCPUs (AMD EPYC), summing to 1.7 h.", "Our DFT code, PBEsol+U single point (22 atoms, 45 k-points, spin-polarised): 20 s on 4 vCPUs (AMD EPYC).", "Our DFT code, PBEsol+U single point (22 atoms, 135 k-points, spin-polarised): 16 s on 16 vCPUs (AMD EPYC).", "Our DFT code, PBEsol+U relaxation (22 atoms, 45 k-points, spin-polarised, 6 steps): 11 s on 16 vCPUs (AMD EPYC).", "Our DFT code, PBEsol+U single point with band energies, 2 runs (22 atoms, 135 k-points, spin-polarised): 17 s (bands at 5 k-points) and 29 s (bands at 74 k-points) on 16 vCPUs.", "Our DFT code, PBEsol+U DFPT permittivity and Born charges with their ground state (22 atoms, 63 k-points, 256-point k-mesh for the field's response in a reduced basis, spin-polarised): 4.6 min on 32 vCPUs (AMD EPYC).", "phonopy, phonon spectrum and thermal properties from given force constants (11 atoms): 3 s on 4 vCPUs (AMD EPYC).", "phonopy, phonon density of states from given force constants (11 atoms): 5 s on 4 vCPUs (Intel Xeon).", "Together these used 31 vCPU-hours."]}}